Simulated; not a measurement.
{"formula": "LaSnF7", "space_group": "P2_1/c", "property": "Seebeck coefficient against doping and temperature", "of": {"carriers": "holes"}, "method": {"name": "Boltzmann equation at a constant relaxation time, on HSE06's bands with spin–orbit coupling, as our own script fitted them to its levels and r²SCAN's", "program": "The DFT code and BoltzTraP2 26.3.1", "known_error": "In our only tests with gaps over 1 eV in r²SCAN, on three oxides and TiCoSb, whose gaps reach 2.2 eV, it fell short of all 14 measured coefficients, typically by a third. Our checks add no k-points between the lines that a note describes, so a value can occasionally be off by several times what they show, above all where many bands cross near an edge, as in a supercell."}, "notes": ["Each mass is that of one parabolic band with as many holes and the same conductivity or Seebeck coefficient.", "While one sign of carrier conducts, the coefficient depends on how the relaxation time changes with energy, and not on its length. The second set of values has scattering in proportion to the density of states, which in doped crystals missed measurements by more, nearly always falling short, and sometimes had the wrong sign.", "Doping only moves the Fermi level in the static crystal's bands, which is crude at 10²¹ per cm³. Phonon drag and polarons are left out, and whether the crystal can be so doped or so heated isn't calculated.", "The remaining notes are on the crystal's structure and ground state.", "The gap of a halide in r²SCAN is typically 25 to 35% too narrow, by our tests."], "caution": "Some of these results are doubtful; see the notes after them.", "structure": {"cell": {"a": 9.32, "b": 5.746, "c": 12.536, "beta": 118.23}, "sites": [["La", "4e", 0.1889, 0.2409, 0.2645], ["Sn", "4e", 0.2734, 0.7446, 0.0424], ["F", "4e", 0.0342, 0.7387, 0.9484], ["F", "4e", 0.037, 0.6008, 0.7313], ["F", "4e", 0.2592, 0.5523, 0.1678], ["F", "4e", 0.2697, 0.0219, 0.1335], ["F", "4e", 0.2833, 0.0414, 0.4585], ["F", "4e", 0.2878, 0.5571, 0.4196], ["F", "4e", 0.4876, 0.2344, 0.363]], "relaxed_in": "r²SCAN", "starting_structure": "a calculated one from the Materials Project"}, "values": {"net_doping_per_cm3": [1e+18, 1e+19, 1e+20, 1e+21], "seebeck_coefficient_microvolt_per_K": {"300 K": [749, 550, 351, 142], "600 K": [796, 598, 399, 200], "900 K": [851, 652, 454, 259]}, "seebeck_coefficient_with_scattering_by_density_of_states_microvolt_per_K": {"300 K": [759, 560, 360, 148], "600 K": [797, 598, 400, 200], "900 K": [848, 650, 452, 256]}, "seebeck_coefficient_by_axis_microvolt_per_K": {"best conducting": {"300 K": [748, 549, 350, 140], "600 K": [787, 589, 390, 189], "900 K": [833, 634, 436, 239]}, "second": {"300 K": [null, null, null, null], "600 K": [null, null, null, null], "900 K": [1022, 824, 625, 427]}, "third": {"300 K": [null, null, null, null], "600 K": [null, null, null, null], "900 K": [null, null, null, null]}}, "conductivity_over_relaxation_time_1e18_per_ohm_m_s": {"300 K": [0.002, 0.02, 0.2, 1.8], "600 K": [0.0011, 0.011, 0.11, 1.0], "900 K": [0.00081, 0.0081, 0.08, 0.75]}, "conductivity_over_relaxation_time_by_axis_1e18_per_ohm_m_s": {"best conducting": {"300 K": [0.0059, 0.059, 0.59, 5.3], "600 K": [0.0033, 0.033, 0.33, 2.9], "900 K": [0.0022, 0.022, 0.22, 2.0]}, "second": {"300 K": [null, null, null, null], "600 K": [null, null, null, null], "900 K": [0.00014, 0.0014, 0.014, 0.15]}, "third": {"300 K": [null, null, null, null], "600 K": [null, null, null, null], "900 K": [null, null, null, null]}}, "fermi_level_below_the_valence_band_top_eV": {"300 K": [-0.19, -0.13, -0.07, 0.0], "600 K": [-0.42, -0.3, -0.18, -0.05], "900 K": [-0.66, -0.48, -0.3, -0.12]}, "conductivity_mass_in_electron_masses": {"300 K": [14, 14, 14, 16], "600 K": [25, 25, 25, 28], "900 K": [35, 35, 35, 38]}, "seebeck_mass_in_electron_masses": {"300 K": [7.2, 7.2, 7.1, 5.6], "600 K": [5.2, 5.2, 5.2, 4.8], "900 K": [5.3, 5.3, 5.3, 5.3]}, "highest_power_factor_over_relaxation_time_1e10_W_per_m_K2_s": {"300 K": 4.1, "600 K": 4.1, "900 K": 5.0}, "doping_at_that_power_factor_per_cm3": {"300 K": 6e+20, "600 K": 1e+21, "900 K": 1e+21}, "seebeck_coefficient_at_that_power_factor_microvolt_per_K": {"300 K": 197, "600 K": 200, "900 K": 259}, "gap_of_these_bands_eV": 7.83}, "ground_state": {"method": "r²SCAN", "program": "dft", "energy_above_hull_meV_per_atom": 0, "magnetic_order": "none"}, "notes_on_the_results": {"notes": ["The holes are so heavy that they may hop rather than move in bands, which the calculation assumes.", "The bands are r²SCAN's, corrected by a fit to HSE06's own levels at 34 k-points. Near the edges the fit misses a point that is left out of it by about 6 meV, on average.", "The bands have a gap of 7.83 eV, against a gap of 6.45 eV in r²SCAN with spin–orbit coupling. HSE06 places f bands only roughly, so these results would be unreliable if the narrow f bands of La lay near a band edge, which this calculation doesn't tell.", "Within 0.3 eV of their top, the valence bands have maxima at Γ (one valley), at the zone-boundary point k = (0.5, 0, −0.5) (one valley, 0.01 eV lower), at Γ (one valley, 0.11 eV lower), at the zone-boundary point k = (0, 0.5, 0.5) (one valley, 0.13 eV lower) and further off at other points. Here k is in the reciprocal axes of the conventional cell. Valleys with a barrier of under 15 meV between them count as one. Where two bands cross, the interpolation can make the crossing look like a valley.", "The sums count the calculated bands' states within 1.2 eV of the band edges, with BoltzTraP2's limit on the Fermi function's argument (fd._FD_XMAX) set to 60. For the second set, our script finds the mean squared velocity at each energy in bins of 0.005 meV, on up to eight randomly shifted k-meshes.", "BoltzTraP2 interpolated the bands from 193 k-points that symmetry leaves distinct, and misses further points near the edges by about 1 meV. The crystal's lattice planes lie up to 11.0 Å apart, so each k-point near a band edge was put on a line of 12 across the zone, at right angles to those planes. As a check, the sums were repeated with lines of half as many, and with a Fourier series that is smoother from one line to the next, each time with other random shifts. That changes the given tables of Seebeck coefficients and conductivities by 5% or less, with a coefficient's size taken as at least 86 μV/K and at most 500. Any that it changes by over 5%, or doesn't give, is null, as is an axis's coefficient wherever its conductivity is. So is any mass or power factor that rests on one, or itself changes by over 10%, or whose best doping isn't settled. The values along an axis are null wherever it conducts under 2% as well as the best, since the fit's errors of a few meV can exceed the bands' own dispersion along it.", "The values without an axis are for grains of all orientations side by side. In so low a symmetry the axes are the conductivity's principal ones, which are found anew at each doping and temperature. It can conduct under 5% as well along the second and along the third as it does at best, so the coefficient there is of little use.", "The highest power factor is sought among the dopings of 10¹⁷ to 10²¹ per cm³ that give the coefficient the carriers' own sign, and leave the Fermi level within 0.5 eV of the gap. At 600 and 900 K it is still rising at one of those limits."]}, "run_times": {"this_property": ["r²SCAN+SOC single point with band energies, 5 runs (36 atoms, 18 k-points): from 31 s (bands at 25 k-points) to 1.9 min (bands at 34 k-points) on 16 vCPUs, summing to 5.7 min.", "Gaussian-process model of a hybrid's correction to the bands, 3 runs: 1 s each on 4 vCPUs (AMD EPYC), summing to 3 s.", "HSE06+SOC single point with band energies, 5 runs (36 atoms, 9 k-points, bands at 6 k-points, light settings): 2.8 to 4.8 min each on 32 vCPUs (Intel Xeon), summing to 18 min.", "r²SCAN+SOC single point with band energies, 3 runs (36 atoms, 18 k-points): from 95 s (bands at 40 k-points) to 3.9 min (bands at 39 k-points) on 16 vCPUs (Intel Xeon), summing to 8.0 min.", "BoltzTraP2, band interpolation and Boltzmann transport, 3 runs (36 atoms): from 31 s (44 bands, 100 irreducible k-points) to 45 s (45 bands, 193 irreducible k-points) on 4 vCPUs (Intel Xeon), summing to 1.8 min.", "BoltzTraP2, band interpolation and search for valleys (36 atoms, 45 bands, 81 irreducible k-points): 2 s on 4 vCPUs (Intel Xeon).", "Together these used 13 vCPU-hours."]}}